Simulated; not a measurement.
{"formula": "(NH4)2Cu2P6O18·8H2O", "space_group": "P-1", "property": "electric field gradients and quadrupole couplings", "method": {"name": "r²SCAN+U+rVV10 (U = 3 eV on Cu)", "program": "dft", "known_error": "In our tests on 74 crystals, none a known magnet or with a U, 83 quadrupole couplings lay typically 10% from the measured ones, but small ones can be far off, and in four salts with nearly degenerate d orbitals Fe's Mössbauer splittings were mostly 1.6 to 3 times too large."}, "notes": ["The gradients are for atoms at rest. Vzz is the tensor's principal value of largest size. A coupling is the size of eQVzz/h, for the isotope's tabulated quadrupole moment Q (Stone, IAEA, INDC(NDS)-0833, 2021). A site's number counts its element's sites in the structure's order.", "The gradients are those of the magnetic state, whose order, uneven filling of the orbitals or slight distortion can give a site a gradient or an asymmetry that the structure's symmetry forbids. Where it makes a site's atoms differ, the largest is given. An NQR line leaves out the hyperfine field of that order, which would split it.", "Our tests had no ²H, and no ¹⁴N in a molecule. Where water or a CH₃, NH₃ or NH₄ group turns, a measured coupling is an average, and can be far smaller.", "The remaining notes are on the crystal's structure and ground state.", "In our tests on ten oxides and oxychlorides of divalent Cu, the gap in r²SCAN with a U missed measured ones by 0.4 eV on average, and was from 1.0 too narrow to 0.4 too wide.", "r²SCAN+U+rVV10 can choose the wrong magnetic order, or give one to a crystal that really has none."], "caution": "Some of these results are doubtful; see the notes after them.", "values": {"sites": {"N": {"Vzz_1e21_V_per_m2": 0.54, "asymmetry": 0.86, "isotope": "14N", "quadrupole_coupling_size_MHz": 0.267, "highest_NQR_line_MHz": 0.258}, "H1": {"Vzz_1e21_V_per_m2": 3.51, "asymmetry": 0.14, "isotope": "2H", "quadrupole_coupling_size_MHz": 0.243, "highest_NQR_line_MHz": 0.19}, "H2": {"Vzz_1e21_V_per_m2": 2.78, "asymmetry": 0.15, "isotope": "2H", "quadrupole_coupling_size_MHz": 0.192, "highest_NQR_line_MHz": 0.152}, "H3": {"Vzz_1e21_V_per_m2": 3.17, "asymmetry": 0.13, "isotope": "2H", "quadrupole_coupling_size_MHz": 0.219, "highest_NQR_line_MHz": 0.171}, "H4": {"Vzz_1e21_V_per_m2": 2.74, "asymmetry": 0.01, "isotope": "2H", "quadrupole_coupling_size_MHz": 0.189, "highest_NQR_line_MHz": 0.142}, "H5": {"Vzz_1e21_V_per_m2": 3.67, "asymmetry": 0.12, "isotope": "2H", "quadrupole_coupling_size_MHz": 0.254, "highest_NQR_line_MHz": 0.198}, "H6": {"Vzz_1e21_V_per_m2": 3.05, "asymmetry": 0.14, "isotope": "2H", "quadrupole_coupling_size_MHz": 0.211, "highest_NQR_line_MHz": 0.165}, "H7": {"Vzz_1e21_V_per_m2": 2.95, "asymmetry": 0.02, "isotope": "2H", "quadrupole_coupling_size_MHz": 0.204, "highest_NQR_line_MHz": 0.154}, "H8": {"Vzz_1e21_V_per_m2": 3.17, "asymmetry": 0.03, "isotope": "2H", "quadrupole_coupling_size_MHz": 0.219, "highest_NQR_line_MHz": 0.166}, "H9": {"Vzz_1e21_V_per_m2": 3.41, "asymmetry": 0.12, "isotope": "2H", "quadrupole_coupling_size_MHz": 0.236, "highest_NQR_line_MHz": 0.184}, "H10": {"Vzz_1e21_V_per_m2": 2.69, "asymmetry": 0.0, "isotope": "2H", "quadrupole_coupling_size_MHz": 0.186, "highest_NQR_line_MHz": 0.14}, "H11": {"Vzz_1e21_V_per_m2": 3.49, "asymmetry": 0.12, "isotope": "2H", "quadrupole_coupling_size_MHz": 0.242, "highest_NQR_line_MHz": 0.189}, "H12": {"Vzz_1e21_V_per_m2": 3.24, "asymmetry": 0.14, "isotope": "2H", "quadrupole_coupling_size_MHz": 0.224, "highest_NQR_line_MHz": 0.176}, "Cu1": {"Vzz_1e21_V_per_m2": -19.1, "asymmetry": 0.16, "Vzz_axis": "at 89° to its shortest bond (to O)", "isotope": "63Cu", "quadrupole_coupling_size_MHz": 102, "highest_NQR_line_MHz": 51.1}, "Cu2": {"Vzz_1e21_V_per_m2": 24.3, "asymmetry": 0.46, "Vzz_axis": "towards a neighbouring O", "isotope": "63Cu", "quadrupole_coupling_size_MHz": 129, "highest_NQR_line_MHz": 66.8}, "P1": {"Vzz_1e21_V_per_m2": -7.99, "asymmetry": 0.54}, "P2": {"Vzz_1e21_V_per_m2": -7.84, "asymmetry": 0.59}, "P3": {"Vzz_1e21_V_per_m2": -7.05, "asymmetry": 0.46}, "O1": {"Vzz_1e21_V_per_m2": 7.93, "asymmetry": 0.28, "isotope": "17O", "quadrupole_coupling_size_MHz": 4.91, "highest_NQR_line_MHz": 1.45}, "O2": {"Vzz_1e21_V_per_m2": -13.7, "asymmetry": 0.49, "isotope": "17O", "quadrupole_coupling_size_MHz": 8.5, "highest_NQR_line_MHz": 2.45}, "O3": {"Vzz_1e21_V_per_m2": -13.3, "asymmetry": 0.86, "isotope": "17O", "quadrupole_coupling_size_MHz": 8.25, "highest_NQR_line_MHz": 2.23}, "O4": {"Vzz_1e21_V_per_m2": 13.0, "asymmetry": 0.44, "isotope": "17O", "quadrupole_coupling_size_MHz": 8.05, "highest_NQR_line_MHz": 2.33}, "O5": {"Vzz_1e21_V_per_m2": 7.97, "asymmetry": 0.07, "isotope": "17O", "quadrupole_coupling_size_MHz": 4.93, "highest_NQR_line_MHz": 1.48}, "O6": {"Vzz_1e21_V_per_m2": -13.1, "asymmetry": 0.57, "isotope": "17O", "quadrupole_coupling_size_MHz": 8.11, "highest_NQR_line_MHz": 2.3}, "O7": {"Vzz_1e21_V_per_m2": -13.8, "asymmetry": 0.61, "isotope": "17O", "quadrupole_coupling_size_MHz": 8.52, "highest_NQR_line_MHz": 2.4}, "O8": {"Vzz_1e21_V_per_m2": 8.5, "asymmetry": 0.4, "isotope": "17O", "quadrupole_coupling_size_MHz": 5.26, "highest_NQR_line_MHz": 1.53}, "O9": {"Vzz_1e21_V_per_m2": 13.8, "asymmetry": 0.32, "isotope": "17O", "quadrupole_coupling_size_MHz": 8.52, "highest_NQR_line_MHz": 2.51}, "O10": {"Vzz_1e21_V_per_m2": 8.08, "asymmetry": 0.21, "isotope": "17O", "quadrupole_coupling_size_MHz": 5.0, "highest_NQR_line_MHz": 1.49}, "O11": {"Vzz_1e21_V_per_m2": 7.86, "asymmetry": 0.18, "isotope": "17O", "quadrupole_coupling_size_MHz": 4.86, "highest_NQR_line_MHz": 1.45}, "O12": {"Vzz_1e21_V_per_m2": 8.67, "asymmetry": 0.22, "isotope": "17O", "quadrupole_coupling_size_MHz": 5.37, "highest_NQR_line_MHz": 1.59}, "O13": {"Vzz_1e21_V_per_m2": 13.4, "asymmetry": 0.39, "isotope": "17O", "quadrupole_coupling_size_MHz": 8.3, "highest_NQR_line_MHz": 2.42}}}, "structure": {"cell": {"a": 7.325, "b": 9.31, "c": 9.611, "alpha": 62.29, "beta": 70.65, "gamma": 81.5}, "sites": [["N", "2i", 0.1905, 0.1615, 0.3119], ["H", "2i", -0.0374, 0.3557, 0.5433], ["H", "2i", 0.0973, 0.1592, 0.6803], ["H", "2i", 0.1413, 0.9693, 0.7301], ["H", "2i", 0.0465, 0.1428, 0.3332], ["H", "2i", 0.1787, 0.4146, 0.4902], ["H", "2i", 0.1672, 0.6153, 0.0938], ["H", "2i", 0.1962, 0.2327, 0.3659], ["H", "2i", 0.2596, 0.0538, 0.3579], ["H", "2i", 0.2883, 0.5783, 0.2138], ["H", "2i", 0.2567, 0.222, 0.1865], ["H", "2i", 0.3042, 0.9349, 0.0992], ["H", "2i", 0.3768, 0.9872, 0.9077], ["Cu", "1a", 0, 0, 0], ["Cu", "1e", 0.5, 0.5, 0], ["P", "2i", 0.2231, 0.3651, 0.8664], ["P", "2i", 0.3246, 0.7092, 0.6863], ["P", "2i", 0.4447, 0.7265, 0.3546], ["O", "2i", 0.0337, 0.2794, 0.9432], ["O", "2i", 0.0725, 0.0473, 0.7718], ["O", "2i", 0.0987, 0.3242, 0.5192], ["O", "2i", 0.1798, 0.5563, 0.7749], ["O", "2i", 0.2077, 0.8585, 0.6277], ["O", "2i", 0.2621, 0.5386, 0.144], ["O", "2i", 0.2681, 0.9372, 0.0087], ["O", "2i", 0.2941, 0.6174, 0.3791], ["O", "2i", 0.3415, 0.3312, 0.7115], ["O", "2i", 0.3519, 0.334, 0.9694], ["O", "2i", 0.4249, 0.9042, 0.2528], ["O", "2i", 0.4438, 0.6916, 0.7915], ["O", "2i", 0.4672, 0.6904, 0.5283]], "relaxed_in": "r²SCAN+U+rVV10 (U = 3 eV on Cu)", "starting_structure": "a measured one from the Crystallography Open Database"}, "ground_state": {"method": "r²SCAN+U+rVV10", "program": "dft", "energy_above_hull_meV_per_atom": 19, "magnetic_order": "ferromagnetic", "kind_of_order_is_decided_in_this_method": false}, "notes_on_the_results": {"notes": ["By Löwdin's projections, Cu1's d orbitals hold 9.19 electrons, and dxy + dx²−y² − (dxz + dyz)/2 − dz² is −0.74, with z along the axis of Vzz; Cu2's d orbitals hold 9.18 electrons, and dxy + dx²−y² − (dxz + dyz)/2 − dz² is +0.74, with z along the axis of Vzz. These counts move charge from anions to cations, so they compare only between sites with like neighbours, and to about 0.03 electron. A positive imbalance makes Vzz more positive, but uneven p orbitals, which aren't counted, often outweigh it.", "Where the asymmetry is near 1, Vzz's sign and axis say little.", "The remaining notes are on the crystal's structure and ground state.", "The magnetic order is undecided, since the lowest states are too close to rank with confidence.", "The electrons with a U may settle in several states, and this is the lowest that a search found in this cell."]}, "run_times": {"this_property": ["r²SCAN+U+rVV10 single point with electric field gradients (60 atoms, 96 k-points, spin-polarised): 2.0 min on 16 vCPUs (AMD EPYC).", "r²SCAN+U+rVV10 single point (60 atoms, 96 k-points, spin-polarised): 2.4 min on 16 vCPUs (AMD EPYC).", "Together these used 70 vCPU-minutes."]}}